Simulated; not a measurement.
{"material": "β-Al₀.₅Ga₁.₅O₃/β-Al₀.₇₅Ga₁.₂₅O₃ on β-Al₀.₅Ga₁.₅O₃(−201)", "family": "junctions of β-Ga₂O₃'s alloys", "design": {"substrate": "beta-Al0.5Ga1.5O3", "face": "-201", "first": "beta-Al0.5Ga1.5O3", "second": "beta-Al0.75Ga1.25O3"}, "junction": "β-Al₀.₅Ga₁.₅O₃/β-Al₀.₇₅Ga₁.₂₅O₃ on β-Al₀.₅Ga₁.₅O₃(−201)", "structure": "β-gallia", "substrate": "β-Al₀.₅Ga₁.₅O₃", "face": "(−201)", "method": {"program": "dft", "version": "0.2.0 for most permittivities and relaxations of superlattices", "settings": "PAW at 520 eV. Each layer is relaxed in r²SCAN as a strained bulk crystal. Its band edges are those of a dielectric-dependent hybrid, which is PBE0 with its share of exact exchange set once to the inverse of the layer's electronic permittivity in r²SCAN. r²SCAN adds the shifts from a finer k-mesh and from spin–orbit coupling. The potentials at the atoms of an r²SCAN superlattice line up the two layers, whose middles are held while the interfaces relax, and the barriers are the mean of its two interfaces'."}, "check_against_measurements": {"summary": "The barrier for electrons was compared with 10 measured junctions of β-(Al,Ga)₂O₃ on β-Ga₂O₃ (Bhuiyan et al., 2020, 2021 and 2023; Wakabayashi et al., 2018), each a valence offset from photoemission plus measured gaps, with up to 52% Al, which was rounded to eighths. Its mean error was 0.07 eV in a value and 0.12 eV in a change between two junctions, but nine of the ten come from one laboratory and are uncertain by 0.15 to 0.2 eV, and four are on (100), which isn't offered here since its calculated value depends by up to 0.2 eV on where the alloy's cell is cut. The barrier for holes, on which the type of alignment rests, failed its check, and the face's effect, alloys with In or more Al, other substrates and the gaps are unchecked.", "properties": {"barrier for electrons": {"bar": "met", "least_change_taken_as_resolved": "0.2 eV"}}, "failed": {"barrier for holes": "an error in a change of 0.133 eV, against a bar of 0.06 and 0.125 for predicting no change"}}, "warnings": "An alloy is one small ordered cell, the interfaces are undoped, and the atoms don't vibrate. Whether a layer could be grown, or would relax its strain, separate or take another structure, is untested.", "definitions": "The barrier for electrons is the second layer's conduction edge less the first's, and that for holes is the first's valence edge less the second's. Of the four methods, the last is the result, and the only one that the check against measurements speaks of. The substrate only sets the lattice in the plane. Strain is positive under tension, against a lattice that in an alloy is interpolated linearly between calculated ones.", "barriers_from_the_first_layer_into_the_second_eV": {"r²SCAN": {"electrons": 0.221, "holes": 0.024}, "HSE06": {"electrons": 0.211, "holes": 0.034}, "dielectric-dependent hybrid": {"electrons": 0.244, "holes": 0.089}, "that hybrid with spin–orbit coupling": {"electrons": 0.244, "holes": 0.089}}, "calculated_alignment": "between straddling and staggered, as one barrier is under 0.1 eV", "layers": [{"material": "β-Al₀.₅Ga₁.₅O₃", "is_an_ordered_model_of_an_alloy": true, "strains_along_the_cell_vectors_in_the_plane_percent": [0.0, 0.0], "principal_strains_in_the_plane_percent": [0.0, 0.0], "strain_along_the_growth_percent": -0.04, "mean_bonds_A": {"Al–O": 1.941, "Ga–O": 1.99, "Ga–O in tetrahedra": 1.843}, "electronic_permittivity_r2scan": 3.56, "share_of_exact_exchange": 0.281, "orbitals_of_the_edges_r2scan": {"valence": {"O 2p": 0.984, "Ga 3d": 0.011}, "conduction": {"O 2s": 0.307, "O 2p": 0.046, "Al 3s": 0.075, "Ga 4s": 0.559, "Ga 4p": 0.012}}, "gap_eV": {"r²SCAN": 3.37, "HSE06": 4.502, "dielectric-dependent hybrid": 5.553, "that hybrid with spin–orbit coupling": 5.554}, "structure_before_relaxing_A": {"symbols": ["O", "O", "O", "O", "O", "O", "O", "O", "O", "O", "O", "O", "Al", "Ga", "Al", "Ga", "Ga", "Ga", "Ga", "Ga"], "cell": [[14.598322, 0.0, 0.0], [0.0, 3.007, 0.0], [3.398324, 0.0, 4.651937]], "positions": [[3.262946, 0.0, 1.00947], [10.562107, 1.5035, 1.00947], [12.93723, 0.0, 1.023426], [5.638069, 1.5035, 1.023426], [8.141324, 0.0, 1.232763], [15.440485, 1.5035, 1.232763], [9.855323, 0.0, 3.419173], [2.556162, 1.5035, 3.419173], [5.059416, 0.0, 3.62851], [12.358577, 1.5035, 3.62851], [14.7337, 0.0, 3.642466], [7.434539, 1.5035, 3.642466], [4.983819, 0.0, 0.027912], [12.28298, 1.5035, 0.027912], [13.012827, 0.0, 4.624025], [5.713666, 1.5035, 4.624025], [14.592828, 0.0, 1.790996], [7.293667, 1.5035, 1.790996], [3.403818, 0.0, 2.860941], [10.702979, 1.5035, 2.860941]]}, "structure_after_relaxing_A": {"symbols": ["O", "O", "O", "O", "O", "O", "O", "O", "O", "O", "O", "O", "Al", "Ga", "Al", "Ga", "Ga", "Ga", "Ga", "Ga"], "cell": [[14.598322, 0.0, 0.0], [0.0, 3.007, 0.0], [3.409314, 0.0, 4.650172]], "positions": [[3.338374, 0.0, 0.98453], [10.512331, 1.5035, 1.007306], [12.917642, -0.0, 1.042019], [5.651701, 1.5035, 0.962062], [8.175895, 0.0, 1.195284], [15.456874, 1.5035, 1.225825], [9.831742, -0.0, 3.454888], [2.550763, 1.5035, 3.424346], [5.089994, 0.0, 3.608153], [12.355935, 1.5035, 3.68811], [14.669262, -0.0, 3.665642], [7.495305, 1.5035, 3.642866], [5.008278, 0.0, 0.000463], [12.252828, 1.5035, 0.022596], [12.999359, -0.0, 4.649708], [5.754809, 1.5035, 4.627576], [14.579031, -0.0, 1.806134], [7.297231, 1.5035, 1.777911], [3.428606, 0.0, 2.844038], [10.710405, 1.5035, 2.872261]]}}, {"material": "β-Al₀.₇₅Ga₁.₂₅O₃", "is_an_ordered_model_of_an_alloy": true, "strains_along_the_cell_vectors_in_the_plane_percent": [0.47, 0.53], "principal_strains_in_the_plane_percent": [0.47, 0.53], "strain_along_the_growth_percent": -0.44, "mean_bonds_A": {"Al–O": 1.941, "Ga–O": 1.993, "Ga–O in tetrahedra": 1.846}, "electronic_permittivity_r2scan": 3.46, "share_of_exact_exchange": 0.289, "orbitals_of_the_edges_r2scan": {"valence": {"O 2p": 0.985, "Ga 4p": 0.006}, "conduction": {"O 2s": 0.308, "O 2p": 0.051, "Al 3s": 0.133, "Ga 4s": 0.497, "Ga 4p": 0.009}}, "gap_eV": {"r²SCAN": 3.615, "HSE06": 4.747, "dielectric-dependent hybrid": 5.886, "that hybrid with spin–orbit coupling": 5.886}, "structure_before_relaxing_A": {"symbols": ["O", "O", "O", "O", "O", "O", "O", "O", "O", "O", "O", "O", "Al", "Al", "Al", "Ga", "Ga", "Ga", "Ga", "Ga"], "cell": [[14.598322, 0.0, 0.0], [0.0, 3.007, 0.0], [3.375157, 0.0, 4.619087]], "positions": [[3.257919, 0.0, 1.002342], [10.55708, 1.5035, 1.002342], [12.932133, 0.0, 1.016199], [5.632972, 1.5035, 1.016199], [8.135184, 0.0, 1.224058], [15.434345, 1.5035, 1.224058], [9.838295, 0.0, 3.395029], [2.539134, 1.5035, 3.395029], [5.041345, 0.0, 3.602888], [12.340506, 1.5035, 3.602888], [14.71556, 0.0, 3.616746], [7.416399, 1.5035, 3.616746], [4.98368, 0.0, 0.027715], [12.282841, 1.5035, 0.027715], [12.989798, 0.0, 4.591373], [5.690637, 1.5035, 4.591373], [14.583908, 0.0, 1.778349], [7.284747, 1.5035, 1.778349], [3.38957, 0.0, 2.840739], [10.688731, 1.5035, 2.840739]]}, "structure_after_relaxing_A": {"symbols": ["O", "O", "O", "O", "O", "O", "O", "O", "O", "O", "O", "O", "Al", "Al", "Al", "Ga", "Ga", "Ga", "Ga", "Ga"], "cell": [[14.598322, 0.0, 0.0], [0.0, 3.007, 0.0], [3.415058, 0.0, 4.612644]], "positions": [[3.328462, 0.0, 0.993233], [10.578702, 1.5035, 0.981047], [12.897345, 0.0, 0.970243], [5.665154, 1.5035, 0.954887], [8.207606, 0.0, 1.177965], [15.430975, 1.5035, 1.220233], [9.850158, 0.0, 3.424183], [2.494561, 1.5035, 3.435437], [5.063284, 0.0, 3.584843], [12.397115, 1.5035, 3.642014], [14.714795, 0.0, 3.648268], [7.4949, 1.5035, 3.616938], [5.005719, 0.0, 0.009208], [12.242023, 1.5035, 0.017393], [13.047131, 0.0, 4.607022], [5.741667, 1.5035, 4.597], [14.538787, 0.0, 1.785856], [7.316976, 1.5035, 1.753295], [3.381031, 0.0, 2.857391], [10.737408, 1.5035, 2.849987]]}}], "superlattice": {"thicknesses_A": {"β-Al₀.₅Ga₁.₅O₃": 14.0, "β-Al₀.₇₅Ga₁.₂₅O₃": 13.8}, "atoms_held": [1, 4, 7, 10, 13, 16, 19, 22, 25, 28, 31, 34, 37, 40, 43, 46, 49, 52, 55, 58, 61, 64, 67, 70, 73, 76, 79, 82, 85, 88, 91, 94, 97, 100, 103, 106, 109, 112, 115, 118], "structure_before_relaxing_A": {"symbols": ["O", "O", "O", "O", "O", "O", "O", "O", "O", "O", "O", "O", "O", "O", "O", "O", "O", "O", "O", "O", "O", "O", "O", "O", "O", "O", "O", "O", "O", "O", "O", "O", "O", "O", "O", "O", "Al", "Al", "Al", "Ga", "Ga", "Ga", "Al", "Al", "Al", "Ga", "Ga", "Ga", "Ga", "Ga", "Ga", "Ga", "Ga", "Ga", "Ga", "Ga", "Ga", "Ga", "Ga", "Ga", "O", "O", "O", "O", "O", "O", "O", "O", "O", "O", "O", "O", "O", "O", "O", "O", "O", "O", "O", "O", "O", "O", "O", "O", "O", "O", "O", "O", "O", "O", "O", "O", "O", "O", "O", "O", "Al", "Al", "Al", "Al", "Al", "Al", "Al", "Al", "Al", "Ga", "Ga", "Ga", "Ga", "Ga", "Ga", "Ga", "Ga", "Ga", "Ga", "Ga", "Ga", "Ga", "Ga", "Ga"], "cell": [[14.598322, 0.0, 0.0], [0.0, 3.007, 0.0], [5.874794, 0.0, 27.788448]], "positions": [[3.338374, 0.0, 0.98453], [6.747688, 0.0, 5.634702], [10.157002, 0.0, 10.284874], [10.512331, 1.5035, 1.007306], [13.921645, 1.5035, 5.657478], [2.732637, 1.5035, 10.30765], [12.917642, 0.0, 1.042019], [1.728634, 0.0, 5.692191], [5.137948, 0.0, 10.342363], [5.651701, 1.5035, 0.962062], [9.061015, 1.5035, 5.612234], [12.470329, 1.5035, 10.262406], [8.175895, 0.0, 1.195284], [11.585209, 0.0, 5.845456], [14.994523, 0.0, 10.495628], [0.858552, 1.5035, 1.225825], [4.267866, 1.5035, 5.875997], [7.67718, 1.5035, 10.526169], [9.831742, 0.0, 3.454888], [13.241056, 0.0, 8.10506], [16.65037, 0.0, 12.755232], [2.550763, 1.5035, 3.424346], [5.960077, 1.5035, 8.074518], [9.369391, 1.5035, 12.72469], [5.089994, 0.0, 3.608153], [8.499308, 0.0, 8.258325], [11.908622, 0.0, 12.908497], [12.355935, 1.5035, 3.68811], [15.765249, 1.5035, 8.338282], [4.576241, 1.5035, 12.988454], [14.669262, 0.0, 3.665642], [3.480254, 0.0, 8.315814], [6.889568, 0.0, 12.965986], [7.495305, 1.5035, 3.642866], [10.904619, 1.5035, 8.293038], [14.313933, 1.5035, 12.94321], [5.008278, 0.0, 0.000463], [8.417592, 0.0, 4.650635], [11.826906, 0.0, 9.300807], [12.252828, 1.5035, 0.022596], [1.06382, 1.5035, 4.672768], [4.473134, 1.5035, 9.32294], [12.999359, 0.0, 4.649708], [16.408673, 0.0, 9.29988], [5.219665, 0.0, 13.950052], [5.754809, 1.5035, 4.627576], [9.164123, 1.5035, 9.277748], [12.573437, 1.5035, 13.92792], [14.579031, 0.0, 1.806134], [3.390023, 0.0, 6.456306], [6.799337, 0.0, 11.106478], [7.297231, 1.5035, 1.777911], [10.706545, 1.5035, 6.428083], [14.115859, 1.5035, 11.078255], [3.428606, 0.0, 2.844038], [6.83792, 0.0, 7.49421], [10.247234, 0.0, 12.144382], [10.710405, 1.5035, 2.872261], [14.119719, 1.5035, 7.522433], [2.930711, 1.5035, 12.172605], [13.556404, 0.0, 14.943749], [16.971462, 0.0, 19.556393], [5.788198, 0.0, 24.169037], [6.208322, 1.5035, 14.931563], [9.62338, 1.5035, 19.544207], [13.038438, 1.5035, 24.156851], [8.526965, 0.0, 14.920759], [11.942023, 0.0, 19.533403], [15.357081, 0.0, 24.146047], [15.893096, 1.5035, 14.905403], [4.709832, 1.5035, 19.518047], [8.12489, 1.5035, 24.130691], [3.837226, 0.0, 15.128481], [7.252284, 0.0, 19.741125], [10.667342, 0.0, 24.353769], [11.060595, 1.5035, 15.170749], [14.475653, 1.5035, 19.783393], [17.890711, 1.5035, 24.396037], [5.479778, 0.0, 17.374699], [8.894836, 0.0, 21.987343], [12.309894, 0.0, 26.599987], [12.722503, 1.5035, 17.385953], [16.137561, 1.5035, 21.998597], [19.552619, 1.5035, 26.611241], [15.291226, 0.0, 17.535359], [18.706284, 0.0, 22.148003], [7.52302, 0.0, 26.760647], [8.026735, 1.5035, 17.59253], [11.441793, 1.5035, 22.205174], [14.856851, 1.5035, 26.817818], [10.344415, 0.0, 17.598784], [13.759473, 0.0, 22.211428], [17.174531, 0.0, 26.824072], [17.722842, 1.5035, 17.567454], [6.539578, 1.5035, 22.180098], [9.954636, 1.5035, 26.792742], [15.233661, 0.0, 13.959724], [4.050397, 0.0, 18.572368], [7.465455, 0.0, 23.185012], [7.871643, 1.5035, 13.967909], [11.286701, 1.5035, 18.580553], [14.701759, 1.5035, 23.193197], [8.676751, 0.0, 18.557538], [12.091809, 0.0, 23.170182], [15.506867, 0.0, 27.782826], [15.969609, 1.5035, 18.547516], [19.384667, 1.5035, 23.16016], [8.201403, 1.5035, 27.772804], [10.168407, 0.0, 15.736372], [13.583465, 0.0, 20.349016], [16.998523, 0.0, 24.96166], [17.544918, 1.5035, 15.703811], [6.361654, 1.5035, 20.316455], [9.776712, 1.5035, 24.929099], [13.608973, 0.0, 16.807907], [17.024031, 0.0, 21.420551], [5.840767, 0.0, 26.033195], [6.367028, 1.5035, 16.800503], [9.782086, 1.5035, 21.413147], [13.197144, 1.5035, 26.025791]]}, "structure_after_relaxing_A": {"symbols": ["O", "O", "O", "O", "O", "O", "O", "O", "O", "O", "O", "O", "O", "O", "O", "O", "O", "O", "O", "O", "O", "O", "O", "O", "O", "O", "O", "O", "O", "O", "O", "O", "O", "O", "O", "O", "Al", "Al", "Al", "Ga", "Ga", "Ga", "Al", "Al", "Al", "Ga", "Ga", "Ga", "Ga", "Ga", "Ga", "Ga", "Ga", "Ga", "Ga", "Ga", "Ga", "Ga", "Ga", "Ga", "O", "O", "O", "O", "O", "O", "O", "O", "O", "O", "O", "O", "O", "O", "O", "O", "O", "O", "O", "O", "O", "O", "O", "O", "O", "O", "O", "O", "O", "O", "O", "O", "O", "O", "O", "O", "Al", "Al", "Al", "Al", "Al", "Al", "Al", "Al", "Al", "Ga", "Ga", "Ga", "Ga", "Ga", "Ga", "Ga", "Ga", "Ga", "Ga", "Ga", "Ga", "Ga", "Ga", "Ga"], "cell": [[14.598322, 0.0, 0.0], [0.0, 3.007, 0.0], [5.874794, 0.0, 27.788448]], "positions": [[3.340863, 0.0, 0.991831], [6.747688, 0.0, 5.634702], [10.150663, -0.0, 10.297971], [10.50745, 1.5035, 1.019686], [13.921645, 1.5035, 5.657478], [2.735636, 1.5035, 10.308426], [12.90811, -0.0, 1.053866], [1.728634, 0.0, 5.692191], [5.141729, 0.0, 10.345844], [5.653871, 1.5035, 0.967293], [9.061015, 1.5035, 5.612234], [12.472868, 1.5035, 10.260408], [8.173318, -0.0, 1.199801], [11.585209, 0.0, 5.845456], [14.997132, 0.0, 10.498601], [0.855948, 1.5035, 1.233557], [4.267866, 1.5035, 5.875997], [7.67366, 1.5035, 10.520552], [9.831685, -0.0, 3.45869], [13.241056, 0.0, 8.10506], [16.659147, 0.0, 12.756477], [2.552113, 1.5035, 3.427784], [5.960077, 1.5035, 8.074518], [9.31172, 1.5035, 12.749518], [5.092813, 0.0, 3.60966], [8.499308, 0.0, 8.258325], [11.876673, -0.0, 12.90809], [12.358746, 1.5035, 3.691521], [15.765249, 1.5035, 8.338282], [4.60385, 1.5035, 12.972256], [14.669926, 0.0, 3.668528], [3.480254, 0.0, 8.315814], [6.9392, 0.0, 12.973918], [7.4962, 1.5035, 3.646044], [10.904619, 1.5035, 8.293038], [14.303671, 1.5035, 12.944381], [5.01066, 0.0, 0.008639], [8.417592, 0.0, 4.650635], [11.826517, -0.0, 9.307242], [12.24374, 1.5035, 0.030906], [1.06382, 1.5035, 4.672768], [4.475761, 1.5035, 9.325513], [13.001434, 0.0, 4.653695], [16.408673, 0.0, 9.29988], [5.258385, 0.0, 13.929129], [5.755592, 1.5035, 4.631394], [9.164123, 1.5035, 9.277748], [12.554421, 1.5035, 13.923425], [14.572895, -0.0, 1.810199], [3.390023, 0.0, 6.456306], [6.80414, 0.0, 11.112996], [7.297485, 1.5035, 1.784655], [10.706545, 1.5035, 6.428083], [14.116343, 1.5035, 11.077511], [3.430002, 0.0, 2.851013], [6.83792, 0.0, 7.49421], [10.200618, -0.0, 12.165459], [10.712792, 1.5035, 2.881963], [14.119719, 1.5035, 7.522433], [2.942384, 1.5035, 12.173433], [13.554049, -0.0, 14.936765], [16.971462, 0.0, 19.556393], [5.794142, 0.0, 24.156313], [6.213363, 1.5035, 14.919297], [9.62338, 1.5035, 19.544207], [13.035688, 1.5035, 24.155953], [8.536951, 0.0, 14.908197], [11.942023, 0.0, 19.533403], [15.353667, -0.0, 24.142604], [15.891137, 1.5035, 14.899767], [4.709832, 1.5035, 19.518047], [8.12236, 1.5035, 24.132338], [3.839463, 0.0, 15.124515], [7.252284, 0.0, 19.741125], [10.664684, -0.0, 24.35096], [11.063951, 1.5035, 15.163423], [14.475653, 1.5035, 19.783393], [17.894449, 1.5035, 24.401741], [5.48011, 0.0, 17.371093], [8.894836, 0.0, 21.987343], [12.301009, -0.0, 26.598249], [12.7217, 1.5035, 17.383221], [16.137561, 1.5035, 21.998597], [19.611727, 1.5035, 26.587985], [15.288617, -0.0, 17.534001], [18.706284, 0.0, 22.148003], [7.555838, 0.0, 26.761306], [8.024176, 1.5035, 17.589006], [11.441793, 1.5035, 22.205174], [14.828758, 1.5035, 26.834989], [10.34389, -0.0, 17.595967], [13.759473, 0.0, 22.211428], [17.124525, -0.0, 26.816026], [17.721836, 1.5035, 17.564646], [6.539578, 1.5035, 22.180098], [9.964899, 1.5035, 26.791772], [15.231742, -0.0, 13.951197], [4.050397, 0.0, 18.572368], [7.466235, 0.0, 23.17813], [7.881017, 1.5035, 13.959402], [11.286701, 1.5035, 18.580553], [14.699026, 1.5035, 23.190684], [8.6746, -0.0, 18.553682], [12.091809, 0.0, 23.170182], [15.467809, -0.0, 27.804055], [15.968731, 1.5035, 18.543925], [19.384667, 1.5035, 23.16016], [8.221062, 1.5035, 27.777882], [10.174553, 0.0, 15.731995], [13.583465, 0.0, 20.349016], [16.993854, -0.0, 24.954801], [17.544574, 1.5035, 15.697507], [6.361654, 1.5035, 20.316455], [9.77611, 1.5035, 24.929996], [13.607629, -0.0, 16.801159], [17.024031, 0.0, 21.420551], [5.888411, 0.0, 26.012484], [6.364681, 1.5035, 16.790726], [9.782086, 1.5035, 21.413147], [13.185429, 1.5035, 26.024861]]}}, "run_times": ["r²SCAN relaxation of a strained layer in the DFT code, 2 runs (20 atoms): 19 to 38 s each on 16 vCPUs (AMD EPYC).", "r²SCAN bands and permittivity of a strained layer in the DFT code, 2 runs (20 atoms): 43 to 104 s each on 16 vCPUs (AMD EPYC, Intel Xeon).", "r²SCAN, HSE06, dielectric-dependent hybrid and spin–orbit levels of a strained layer in the DFT code, 2 runs (20 atoms): 35 to 51 s each on 16 vCPUs (AMD EPYC).", "r²SCAN relaxation of the superlattice (120 atoms): 55 s on 16 vCPUs (AMD EPYC)."]}